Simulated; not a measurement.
{"formula": "La2Hf2O7", "space_group": "Fd-3m", "property": "Seebeck coefficient against doping and temperature", "of": {"carriers": "electrons"}, "method": {"name": "Boltzmann equation at a constant relaxation time, on HSE06's bands with spin–orbit coupling", "program": "The DFT code and BoltzTraP2 26.3.1", "known_error": "In our only tests with gaps over 1 eV in r²SCAN, on three oxides and TiCoSb, whose gaps reach 2.2 eV, it fell short of all 14 measured coefficients, typically by a third. Our tests had bands that were fitted to HSE06's levels at fewer k-points."}, "notes": ["Each mass is that of one parabolic band with as many electrons and the same conductivity or Seebeck coefficient.", "While one sign of carrier conducts, the coefficient depends on how the relaxation time changes with energy, and not on its length. The second set of values has scattering in proportion to the density of states, which in doped crystals missed measurements by more, nearly always falling short, and sometimes had the wrong sign.", "Doping only moves the Fermi level in the static crystal's bands, which is crude at 10²¹ per cm³. Phonon drag and polarons are left out, and whether the crystal can be so doped or so heated isn't calculated.", "The remaining notes are on the crystal's structure and ground state.", "The gap in r²SCAN is typically 20 to 30% too narrow, by our tests."], "caution": "Some of these results are doubtful; see the notes after them.", "structure": {"origin_choice": 2, "cell": {"a": 10.773}, "sites": [["La", "16c", 0, 0, 0], ["Hf", "16d", 0.5, 0.5, 0.5], ["O", "8a", 0.125, 0.125, 0.125], ["O", "48f", 0.42, 0.125, 0.125]], "relaxed_in": "r²SCAN", "starting_structure": "a calculated one from the Materials Project"}, "values": {"net_doping_per_cm3": [1e+18, 1e+19, 1e+20, 1e+21], "seebeck_coefficient_microvolt_per_K": {"300 K": [-656, -462, -288, -147], "600 K": [-781, -583, -386, -195], "900 K": [-810, -611, -413, -214]}, "seebeck_coefficient_with_scattering_by_density_of_states_microvolt_per_K": {"300 K": [-481, -285, -103, 9], "600 K": [-640, -442, -247, -86], "900 K": [-719, -521, -324, -147]}, "conductivity_over_relaxation_time_1e18_per_ohm_m_s": {"300 K": [0.015, 0.15, 1.3, 9.5], "600 K": [0.0085, 0.085, 0.83, 7.4], "900 K": [0.0066, 0.066, 0.66, 6.1]}, "fermi_level_above_the_conduction_band_bottom_eV": {"300 K": [-0.11, -0.05, 0.01, 0.08], "600 K": [-0.32, -0.21, -0.08, 0.04], "900 K": [-0.55, -0.38, -0.19, -0.01]}, "conductivity_mass_in_electron_masses": {"300 K": [1.9, 1.9, 2.1, 3.0], "600 K": [3.3, 3.3, 3.4, 3.8], "900 K": [4.3, 4.3, 4.3, 4.6]}, "seebeck_mass_in_electron_masses": {"300 K": [3.5, 3.6, 4.3, 5.9], "600 K": [4.6, 4.6, 4.7, 4.6], "900 K": [3.9, 3.9, 3.8, 3.6]}, "highest_power_factor_over_relaxation_time_1e10_W_per_m_K2_s": {"300 K": 21, "600 K": null, "900 K": 28}, "doping_at_that_power_factor_per_cm3": {"300 K": 9e+20, "600 K": null, "900 K": 1e+21}, "seebeck_coefficient_at_that_power_factor_microvolt_per_K": {"300 K": -151, "600 K": null, "900 K": -214}, "gap_of_these_bands_eV": 5.9}, "ground_state": {"method": "r²SCAN", "program": "dft", "energy_above_hull_meV_per_atom": 0, "magnetic_order": "none"}, "notes_on_the_results": {"notes": ["HSE06's levels were calculated at every k-point. A rough fit to them, from r²SCAN's bands, served only to choose the first of those k-points.", "The bands have a gap of 5.90 eV, against a gap of 4.70 eV in r²SCAN with spin–orbit coupling. HSE06 places f bands only roughly, so these results would be unreliable if the narrow f bands of La lay near a band edge, which this calculation doesn't tell.", "Within 0.3 eV of their bottom, the conduction bands have minima at Γ (one valley) and at X (3 valleys, shared by 2 bands, 0.06 eV higher). Valleys with a barrier of under 15 meV between them count as one. Where two bands cross, the interpolation can make the crossing look like a valley.", "The sums count the calculated bands' states within 1.2 eV of the band edges, with BoltzTraP2's limit on the Fermi function's argument (fd._FD_XMAX) set to 60. For the second set, our script finds the mean squared velocity at each energy in bins of 0.005 meV, on up to eight randomly shifted k-meshes.", "BoltzTraP2 interpolated the bands from 27 k-points that symmetry leaves distinct, and misses further points near the edges by about 5 meV. As a check, the sums were repeated with those further points in the interpolation, with other random shifts. That changes the given tables of Seebeck coefficients and conductivities by 8% or less, with a coefficient's size taken as at least 86 μV/K and at most 500. Any that it changes by over 10%, or doesn't give, is null, as is an axis's coefficient wherever its conductivity is. So is any mass or power factor that rests on one, or itself changes by over 10%, or whose best doping isn't settled.", "The highest power factor is sought among the dopings of 10¹⁷ to 10²¹ per cm³ that give the coefficient the carriers' own sign, and leave the Fermi level within 0.5 eV of the gap. At 900 K it is still rising at one of those limits.", "The remaining notes are on the crystal's structure and ground state.", "Learned potentials relaxed some other structures of this formula and put them higher, and DFT didn't calculate them, so one may still be lower."]}, "run_times": {"this_property": ["r²SCAN+SOC single point with band energies, 6 runs (22 atoms, 3×3×3 k-mesh): from 8 s (bands at 3 k-points) to 45 s (bands at 57 k-points) on 16 vCPUs (AMD EPYC), summing to 1.8 min.", "Gaussian-process model of a hybrid's correction to the bands, 4 runs: 1 to 3 s each on 4 vCPUs (AMD EPYC), summing to 8 s.", "HSE06+SOC single point with band energies, 9 runs (22 atoms, 16 k-points, light settings): from 90 s (bands at 6 k-points) to 19 min (bands at 32 k-points) on 32 vCPUs, summing to 49 min.", "BoltzTraP2, band interpolation and Boltzmann transport, 2 runs (22 atoms, 21 bands): 41 s (27 irreducible k-points) and 42 s (55 irreducible k-points) on 4 vCPUs (AMD EPYC).", "BoltzTraP2, band interpolation and search for valleys (22 atoms, 21 bands, 27 irreducible k-points): 2 s on 4 vCPUs (AMD EPYC).", "Together these used 27 vCPU-hours."]}}